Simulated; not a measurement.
{"series": "CH2C(CH)O* + O* → CH2C(C)O* + OH*, on the clean faces of conductors", "what_changes": "the face", "about": "These values are gathered from the members' own records, and the series may have further members that aren't given here. A pair of members is compared in the methods that have both. The methods disagree on it if two put it in opposite orders, each by more than any stated margin, and it's otherwise too close to tell if one is within that margin. Signs are counted likewise. A percentage is null where the mean size is within the margin. Agreement between methods doesn't show that they're right.", "quantities": [{"quantity": "the reaction's energy, in eV", "methods_and_checks": ["Plane-wave PAW DFT. rev-vdW-DF2 made the structures and vibrations, from starts that learned potentials proposed, and r²SCAN+rVV10, optB88-vdW and RPBE are single points on those structures. optB88-vdW is close kin to rev-vdW-DF2, so their agreement shows little, and RPBE has no dispersion, so it binds large fragments too weakly. A star marks what is adsorbed. Each fragment is alone in its cell on a clean face, where a film that grows is crowded and rough. Energies are electronic, with no zero-point energy unless they say so. Against 9 binding energies of H, O and small molecules on Ru, Rh and Ir, derived from measurements, the mean absolute error was 0.33 eV (29% of the mean size) in rev-vdW-DF2, 0.49 (43%) in r²SCAN+rVV10, 0.33 (29%) in optB88-vdW and 0.29 (25%) in RPBE. In rev-vdW-DF2, all of them were too strong. RPBE's error is mostly that of NH₃ and two alkanes, which it binds too weakly or not at all. In rev-vdW-DF2, 7 differences between them of over 0.2 eV (0.61 on average) were 25% off, and 100% had the right sign. So rev-vdW-DF2 missed our pass mark (0.2 eV and 25%, with differences under 50% off and 85% right in sign). Trends between faces are barely tested. No measured case had a halogen, a precursor or a large ligand, or was on Mo or a compound."], "members": [{"member": "Pt(111)", "rev-vdW-DF2": -0.02, "r²SCAN+rVV10": -0.02, "optB88-vdW": 0.02, "RPBE": -0.08}, {"member": "Rh(111)", "rev-vdW-DF2": 0.19, "r²SCAN+rVV10": 0.12, "optB88-vdW": 0.23, "RPBE": 0.26}, {"member": "Ru(0001)", "rev-vdW-DF2": 0.46, "r²SCAN+rVV10": 0.48, "optB88-vdW": 0.47, "RPBE": 0.45}, {"member": "Ru(10-11)", "rev-vdW-DF2": 0.1, "r²SCAN+rVV10": -0.03, "optB88-vdW": 0.21, "RPBE": 0.22}], "agreement": {"margin": 0.05, "all methods but RPBE": {"on_each_member's_sign": {"agree": 2, "disagree": 0, "too_close_to_tell": 2}, "on_each_pair's_order": {"agree": 4, "disagree": 0, "too_close_to_tell": 2}}, "all methods": {"on_each_member's_sign": {"agree": 2, "disagree": 0, "too_close_to_tell": 2}, "on_each_pair's_order": {"agree": 4, "disagree": 0, "too_close_to_tell": 2}}, "r²SCAN+rVV10 against rev-vdW-DF2": {"on_each_member's_sign": {"agree": 2, "disagree": 0, "too_close_to_tell": 2}, "on_each_pair's_order": {"agree": 5, "disagree": 0, "too_close_to_tell": 1}, "mean_difference": -0.045, "mean_absolute_difference_as_percent_of_the_mean_size": 28.6, "mean_absolute_difference_in_changes_between_members_as_percent_of_their_mean_size": 34.0}, "optB88-vdW against rev-vdW-DF2": {"on_each_member's_sign": {"agree": 3, "disagree": 0, "too_close_to_tell": 1}, "on_each_pair's_order": {"agree": 5, "disagree": 0, "too_close_to_tell": 1}, "mean_difference": 0.05, "mean_absolute_difference_as_percent_of_the_mean_size": 26.0, "mean_absolute_difference_in_changes_between_members_as_percent_of_their_mean_size": 19.6}, "RPBE against rev-vdW-DF2": {"on_each_member's_sign": {"agree": 3, "disagree": 0, "too_close_to_tell": 1}, "on_each_pair's_order": {"agree": 5, "disagree": 0, "too_close_to_tell": 1}, "mean_difference": 0.03, "mean_absolute_difference_as_percent_of_the_mean_size": 33.8, "mean_absolute_difference_in_changes_between_members_as_percent_of_their_mean_size": 40.5}}}, {"quantity": "the barrier, as the rise from the reactants to the highest of them, the top and the products, in eV", "methods_and_checks": ["Plane-wave PAW DFT. rev-vdW-DF2 made the structures and vibrations, from starts that learned potentials proposed, and r²SCAN+rVV10, optB88-vdW and RPBE are single points on those structures. optB88-vdW is close kin to rev-vdW-DF2, so their agreement shows little, and RPBE has no dispersion, so it binds large fragments too weakly. A star marks what is adsorbed. Each fragment is alone in its cell on a clean face, where a film that grows is crowded and rough. Energies are electronic, with no zero-point energy unless they say so. Against 15 barriers of small molecules on Ru, Rh, Ir and NiAl, derived from measurements (three are those of functionals that match molecular beams, one of them RPBE), the mean absolute error was 0.41 eV (46% of the mean size) in rev-vdW-DF2, 0.50 (55%) in r²SCAN+rVV10, 0.35 (39%) in optB88-vdW and 0.16 (18%) in RPBE. On average rev-vdW-DF2 put the 7 from the gas 0.56 eV (77%) too low, the 5 splittings on the surface 0.29 eV (31%) too low and the 3 recombinations 0.28 eV (22%) too high. In rev-vdW-DF2, 29 differences between them of over 0.2 eV (0.87 on average) were 58% off, and 86% had the right sign. So rev-vdW-DF2 missed our pass mark (0.2 eV and 25%, with differences under 50% off and 85% right in sign). RPBE met it. Trends between faces are barely tested. No measured case had a halogen, a precursor or a large ligand, or was on Mo or a silicide."], "members": [{"member": "Pt(111)", "rev-vdW-DF2": 1.42, "r²SCAN+rVV10": 1.54, "optB88-vdW": 1.46, "RPBE": 1.42}, {"member": "Rh(111)", "rev-vdW-DF2": 1.31, "r²SCAN+rVV10": 1.39, "optB88-vdW": 1.37, "RPBE": 1.36}, {"member": "Ru(0001)", "rev-vdW-DF2": 1.52, "r²SCAN+rVV10": 1.64, "optB88-vdW": 1.57, "RPBE": 1.52}, {"member": "Ru(10-11)", "rev-vdW-DF2": 1.36, "r²SCAN+rVV10": 1.44, "optB88-vdW": 1.37, "RPBE": 1.42}], "agreement": {"margin": 0.05, "all methods but RPBE": {"on_each_member's_sign": {"agree": 4, "disagree": 0}, "on_each_pair's_order": {"agree": 5, "disagree": 0, "too_close_to_tell": 1}}, "all methods": {"on_each_member's_sign": {"agree": 4, "disagree": 0}, "on_each_pair's_order": {"agree": 4, "disagree": 0, "too_close_to_tell": 2}}, "r²SCAN+rVV10 against rev-vdW-DF2": {"on_each_member's_sign": {"agree": 4, "disagree": 0}, "on_each_pair's_order": {"agree": 5, "disagree": 0, "too_close_to_tell": 1}, "mean_difference": 0.1, "mean_absolute_difference_as_percent_of_the_mean_size": 7.1, "mean_absolute_difference_in_changes_between_members_as_percent_of_their_mean_size": 23.2}, "optB88-vdW against rev-vdW-DF2": {"on_each_member's_sign": {"agree": 4, "disagree": 0}, "on_each_pair's_order": {"agree": 5, "disagree": 0, "too_close_to_tell": 1}, "mean_difference": 0.04, "mean_absolute_difference_as_percent_of_the_mean_size": 2.9, "mean_absolute_difference_in_changes_between_members_as_percent_of_their_mean_size": 23.2}, "RPBE against rev-vdW-DF2": {"on_each_member's_sign": {"agree": 4, "disagree": 0}, "on_each_pair's_order": {"agree": 4, "disagree": 0, "too_close_to_tell": 2}, "mean_difference": 0.0275, "mean_absolute_difference_as_percent_of_the_mean_size": 2.0, "mean_absolute_difference_in_changes_between_members_as_percent_of_their_mean_size": 33.3}}}]}